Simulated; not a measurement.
{"formula": "LaVO2(IO3)4·H2O", "space_group": "P2_1", "property": "effective masses", "method": {"name": "r²SCAN without spin–orbit coupling or phonons, as the bare bands' conductivity masses, averaged over each edge's carriers at 300 K", "program": "The DFT code and BoltzTraP2 26.3.1"}, "notes": ["A carrier's mass is the harmonic mean over directions.", "The distance to the next band is the least at one k-point, among the states within 0.1 eV of the edge.", "A density-of-states mass gives the effective density of states at 300 K, and can lie under the conductivity mass where a band isn't parabolic.", "Values are capped at 50 mₑ. A heavier mass is only rough, and the interpolation's noise can make it far too light.", "Coordinates of k are in the reciprocal axes of the conventional cell.", "The remaining notes are on the crystal's structure and ground state.", "A real form can lie above another if it is made at high pressure or temperature. DFT can also misrank two forms, as r²SCAN puts rutile above anatase, and hcp Co above bcc.", "In our tests on thirteen oxides of pentavalent V, the gap in r²SCAN was from 13% narrower than the measured one to 30% wider, and more often wider."], "caution": "Some of these results are doubtful; see the notes after them.", "values": {"electron_mass_mₑ": 26, "electron_masses_by_direction_mₑ": {"along b": 15, "at 9° from a": 26, "at 9° from the normal to the ab plane": "over 50"}, "electron_density_of_states_mass_mₑ": 13, "effective_density_of_conduction_states_at_300_K_per_cm3": 1.2e+21, "conduction_bottom_at": "zone-boundary point k = (0.5, 0, 0)", "distance_to_the_next_conduction_band_eV": 0.0, "hole_mass_mₑ": 9.4, "hole_masses_by_direction_mₑ": {"at 11° from the normal to the ab plane": 5.6, "at 11° from a": 14, "along b": 14}, "hole_density_of_states_mass_mₑ": 9.2, "effective_density_of_valence_states_at_300_K_per_cm3": 7e+20, "valence_top_at": "zone-boundary point k = (0.5, 0, −0.5)", "distance_to_the_next_valence_band_eV": 0.0}, "structure": {"cell": {"a": 7.294, "b": 13.856, "c": 7.17, "beta": 116.47}, "sites": [["La", "2a", 0.0759, 0.0057, 0.3894], ["V", "2a", 0.4189, 0.6667, 0.1998], ["H", "2a", 0.2842, 0.287, 0.4661], ["H", "2a", 0.1789, 0.227, 0.2561], ["I", "2a", 0.1503, 0.1449, 0.8948], ["I", "2a", 0.2553, 0.747, 0.6775], ["I", "2a", 0.2539, 0.4394, 0.1655], ["I", "2a", 0.4751, 0.9115, 0.1947], ["O", "2a", 0.0394, 0.398, 0.9328], ["O", "2a", 0.0453, 0.6623, 0.5593], ["O", "2a", 0.1068, 0.8527, 0.5598], ["O", "2a", 0.0823, 0.0283, 0.7697], ["O", "2a", 0.2505, 0.2874, 0.3174], ["O", "2a", 0.2469, 0.7533, 0.9284], ["O", "2a", 0.2614, 0.5579, 0.0399], ["O", "2a", 0.1454, 0.1147, 0.138], ["O", "2a", 0.2647, 0.6985, 0.2989], ["O", "2a", 0.2838, 0.4721, 0.6724], ["O", "2a", 0.3913, 0.9253, 0.3961], ["O", "2a", 0.3931, 0.1062, 0.6143], ["O", "2a", 0.4133, 0.2886, 0.7315], ["O", "2a", 0.4282, 0.1381, 0.0021], ["O", "2a", 0.4592, 0.3847, 0.1257]], "relaxed_in": "r²SCAN", "starting_structure": "a measured one from the Crystallography Open Database"}, "ground_state": {"method": "r²SCAN", "program": "dft", "energy_above_hull_meV_per_atom": 11, "magnetic_order": "none"}, "notes_on_the_results": {"notes": ["Electrons, whose edge lies at the zone-boundary point k = (0.5, 0, 0): 15.0 mₑ along b, 26.3 at 9° from a and 89 at 9° from the normal to the ab plane, with a harmonic mean of 25.9. Their density-of-states mass, with all bands and valleys, is 12.9 mₑ. At the edge's own wavevector, the next band lies 0.07 eV higher. Among the states within 0.1 eV of the edge, that vertical distance falls to zero.", "The interpolation failed our checks on a uniform k-mesh of 108 points, so these masses are from one of 256, with any finer points near the band edges.", "The remaining notes are on the crystal's structure and ground state.", "The crystal's relaxation moved far from the starting structure.", "The crystal lies 11 meV per atom above another structure of this formula, one from the Materials Project in space group P2_1 too but with its atoms arranged differently."], "on_the_method": {"known_error": "We have no test on bands as narrow as its electrons' and holes', whose masses depend strongly on the functional, and whose real carriers often hop as small polarons."}}, "run_times": {"this_property": ["r²SCAN single point with band energies, 11 runs (46 atoms, 18 k-points): from 10 s (bands at 1 k-point) to 7.8 min (bands at 320 k-points) on 16 vCPUs, summing to 26 min.", "BoltzTraP2, band interpolation and Boltzmann transport, 2 runs (46 atoms, 14 bands): 6 s (226 irreducible k-points) and 13 s (840 irreducible k-points) on 4 vCPUs (AMD EPYC).", "Together these used 6.9 vCPU-hours."]}}